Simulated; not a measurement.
{"formula": "Ni3GeP", "space_group": "Cm", "property": "relaxed structure and formation energy", "method": {"name": "r²SCAN", "program": "dft", "known_error": "On compounds other than oxides and halides in our tests, it missed measured formation enthalpies by 0.06 eV per atom and volumes by 1.6% on average. Its competing phases and elements may have used any of our builds. Put on one zero, their energies agreed within 0.13 meV per atom in nine of ten, but about one magnetic run in fifty ended in another state."}, "notes": ["A learned potential took the relaxation's first steps, and DFT finished it. No distortion of lower symmetry was looked for, except any that an order of spins or orbitals brings, so the crystal may be unstable against one.", "The hull is built from a list of measured and predicted phases of these elements, in the same method. Most of those were relaxed by a learned potential and then loosely by DFT, which in a few left the potential's cell as it was.", "In our tests the cohesive energies of 22 transition metals missed by 0.4 eV per atom on average, and a compound carries its elements' errors in proportion.", "The states at the Fermi level are averaged over about 0.1 eV.", "A label such as Ni1 counts that element's sites, in the structure's order.", "The formation energy is relative to ferromagnetic fcc Ni, diamond Ge and black P (measured enthalpies usually start from red P or else from white P, which lies higher).", "Our list of phases has no other structure of this formula, so none was compared."], "structure": {"cell": {"a": 12, "b": 3.348, "c": 6.028, "beta": 94.73}, "sites": [["Ni", "2a", 0, 0, 0], ["Ni", "2a", 0.0218, 0, 0.4273], ["Ni", "2a", 0.207, 0, 0.2802], ["Ni", "2a", 0.3255, 0, 0.9232], ["Ni", "2a", 0.6574, 0, 0.8846], ["Ni", "2a", 0.8176, 0, 0.5887], ["Ge", "2a", 0.4694, 0, 0.6825], ["Ge", "2a", 0.8409, 0, 0.2015], ["P", "2a", 0.19, 0, 0.6465], ["P", "2a", 0.5767, 0, 0.2056]], "relaxed_in": "r²SCAN", "before_relaxation": {"source": "a calculated one from the Alexandria database", "space_group": "Cm", "cell": {"a": 12.027, "b": 3.412, "c": 6.068, "beta": 94.84}, "sites": [["Ni", "2a", 0, 0, 0], ["Ni", "2a", 0.0187, 0, 0.4295], ["Ni", "2a", 0.2036, 0, 0.2799], ["Ni", "2a", 0.3237, 0, 0.9259], ["Ni", "2a", 0.656, 0, 0.8855], ["Ni", "2a", 0.814, 0, 0.5905], ["Ge", "2a", 0.4668, 0, 0.6812], ["Ge", "2a", 0.8383, 0, 0.2028], ["P", "2a", 0.187, 0, 0.648], ["P", "2a", 0.5736, 0, 0.2079]]}}, "values": {"formation_energy_eV_per_atom": -0.331, "energy_above_hull_meV_per_atom": 88, "cohesive_energy_eV_per_atom": 4.58, "band_gap_eV": 0.0, "states_at_fermi_level_per_eV_per_atom": 0.49, "unenhanced_sommerfeld_coefficient_mJ_per_K2_per_mol_of_atoms": 1.15, "density_g_per_cm3": 7.7, "volume_Å3_per_atom": 12.07, "magnetic_order": "none", "dimensions_of_bonding": 3, "is_polar": true, "nearest_neighbours_Å": {"Ni–P": 2.23, "Ni–Ge": 2.35}, "neighbours": {"Ni1": "2 P at 2.24 Å, 3 Ge (1 at 2.35 and 2 at 2.55 Å) and 5 Ni (1 at 2.57, 2 at 2.66 and 2 at 2.69 Å)", "Ni2": "3 P (2 at 2.27 and 1 at 2.32 Å), 3 Ge (2 at 2.39 and 1 at 2.47 Å) and 3 Ni (1 at 2.46, 1 at 2.57 and 1 at 2.71 Å)", "Ni3": "3 P (1 at 2.23 and 2 at 2.31 Å), 2 Ge at 2.39 Å and 4 Ni (1 at 2.46, 1 at 2.68 and 2 at 2.76 Å)", "Ni4": "1 P at 2.23 Å, 3 Ge (1 at 2.35 and 2 at 2.37 Å) and 7 Ni (4 at 2.62, 1 at 2.68 and 2 at 2.69 Å)", "Ni5": "3 P (1 at 2.23 and 2 at 2.26 Å), 2 Ge at 2.47 and 2.79 Å and 5 Ni (2 at 2.62, 2 at 2.66 and 1 at 2.73 Å)", "Ni6": "2 P at 2.31 Å, 3 Ge (1 at 2.37 and 2 at 2.50 Å) and 6 Ni at 2.62 to 2.76 Å", "Ge1": "8 Ni at 2.35 to 2.55 Å", "Ge2": "8 Ni (7 at 2.35 to 2.47 and 1 at 2.79 Å)", "P1 and P2": "7 Ni at 2.23 to 2.32 Å"}, "shortest_distances_of_other_pairs_Å": {"Ge–Ge": 3.35}, "lowest_mixture_of_other_formulas": [{"formula": "Ni2P", "space_group": "Fm-3m", "share_of_atoms": 0.6, "formation_energy_eV_per_atom": -0.524, "structure_is_from": "Alexandria"}, {"formula": "NiGe", "space_group": "Pnma", "share_of_atoms": 0.4, "formation_energy_eV_per_atom": -0.263, "structure_is_from": "the Materials Project"}], "energy_above_that_mixture_meV_per_atom": 88}, "notes_on_the_results": {"notes": ["Through its 1 to 3 P, each Ni shares a face with 0 to 1 Ni, edges with 0 to 2 Ni, and corners with 6 to 16 Ni (Ni–P–Ni 70 to 166°). That count leaves out Ge.", "The Ni₂P in the mixture lies 33 meV per atom below a measured form, which is in space group P-62m (COD 1537576).", "No lower state came from starting with parallel or opposed spins."]}, "run_times": {"relaxation_and_ground_state": ["The learned potential PET-OMat, first guess at the structure, which DFT may not use (10 atoms): 14 s on 4 vCPUs (Intel Xeon).", "r²SCAN single point, 2 runs (10 atoms): 31 s (270 k-points, light settings) and 36 s (80 k-points, spin-polarised) on 4 vCPUs (Intel Xeon).", "r²SCAN single point, 11 runs (10 atoms): from 8 s (270 k-points, spin-polarised, light settings) to 31 s (768 k-points) on 16 vCPUs, summing to 3.4 min.", "r²SCAN relaxation, 2 runs (10 atoms): 18 s (768 k-points, 4 steps) and 22 s (360 k-points, 5 steps) on 16 vCPUs.", "r²SCAN single point with band energies (10 atoms, 384 k-points, bands at 516 k-points): 19 s on 16 vCPUs (AMD EPYC).", "Together these used 76 vCPU-minutes."]}}